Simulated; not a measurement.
{"formula": "Sr2Zr3O8", "space_group": "C2/m", "property": "point defect", "of": {"defect": "interstitial H"}, "method": {"name": "r²SCAN supercell at one k-point, searched from several starting structures in PBEsol, corrected for its size, and set against HSE06's band edges", "program": "VASP 6.6.1, with our DFT code for the band edges and the permittivity, and pydefect 0.10.1 for the correction", "known_error": "Hydrogen's levels were 0.07 eV from measured ones on average in eight semiconductors, though in wide gaps it came out deep where a shallow state is also seen; formation energies were 0.5 eV off for Schottky and Frenkel pairs, nearly all in halides, and a like calculation of neutral oxygen vacancies was 0.8 eV off."}, "notes": ["Charges from +1 to −1 were calculated, in a supercell of 65 atoms whose images lie 10.0 Å apart. There, at one mean-value k-point, away from Γ, VASP relaxed eleven defect structures with PBEsol, and then, with r²SCAN, the best at each charge that the defect held. A relaxation stops, often at its first step in the second functional, once it is predicted to gain under 4 meV more in the first or 8 meV in the second, and that gain is counted. One that runs out of steps may have up to 50 meV left. The size correction (after Kumagai and Oba) uses a static permittivity of 9.8 to 19.8 by axis.", "Only its likeliest places were calculated, so a lower one may have been missed. Only the nearest neighbours are listed, so longer bonds may be left out. HSE06 often makes so wide a gap too narrow, by a few tenths of an eV or, in the widest, by over 2 eV, so levels may lie further from one edge or both than is given, and one just inside the true gap may be missed. The edges' error also passes into the formation energies of charged states, and of those with a shallow or localised carrier.", "The remaining notes are on the crystal's structure and ground state.", "The gap in r²SCAN is typically 20 to 30% too narrow, by our tests."], "caution": "Some of these results are doubtful; see the notes after them.", "structure": {"cell": {"a": 11.857, "b": 6.581, "c": 5.492, "beta": 110.93}, "sites": [["Sr", "4i", 0.2801, 0, 0.842], ["Zr", "2a", 0, 0, 0], ["Zr", "4h", 0, 0.2631, 0.5], ["O", "4i", 0.0966, 0, 0.4079], ["O", "4i", 0.3972, 0, 0.5465], ["O", "8j", 0.1037, 0.2163, 0.8916]], "relaxed_in": "r²SCAN", "starting_structure": "a guess, made by putting other elements into a structure that a learned potential had relaxed, and scaling its cell"}, "values": {"host_band_gap_eV": 5.5, "stable_charges": [1, -1], "transition_levels": [{"charges": "+1/-1", "above_valence_band_eV": 4.17, "below_conduction_band_eV": 1.33}], "formation_energy_with_fermi_level_at_valence_band_top_eV": {"+1": -2.47, "-1": 5.88}, "formation_energy_with_fermi_level_in_mid_gap_eV": 0.28, "growth_for_these_energies": {"favours_the_defect": "most", "chemical_potentials_from_elements_at_0_K_eV": {"H": -0.71}, "in_equilibrium_with": ["H₂ gas at 1000 K and 1 bar"]}}, "ground_state": {"method": "r²SCAN", "program": "our DFT code", "energy_above_hull_meV_per_atom": 62, "magnetic_order": "none"}, "notes_on_the_results": {"notes": ["Aligned by the mean electrostatic potential, HSE06's valence-band top lies 0.73 eV below r²SCAN's, and its conduction-band bottom 0.35 eV above r²SCAN's, whose gap is 4.42 eV with the supercell's settings. Unless it is said below, a deep level stays put while those edges move, so its depth changes by that edge's shift.", "The level (+1/−1) takes more than one electron at once (negative U), and there the charge 0 lies 0.62 eV higher with its electron self-trapped (and its self-interaction taken out).", "At a charge of +1, it has 1 O at 0.98 Å. At a charge of −1, it has 2 Zr at 1.89 to 1.97 Å, 4 O at 2.17 to 2.28 Å and 1 Sr at 2.31 Å.", "These further numbers aren't settled. The distortion that traps the electron costs 1.16 eV, so that its light would peak at 3.63 eV.", "With the Fermi level at the valence-band top, the formation energy is 2.32 eV at a charge of 0. By these runs that charge is never stable.", "H₂ is taken as no richer than at 1000 K and 1 bar, and all else is at 0 K. Steam and hydrogen's other gaseous compounds are counted only as solids at 0 K, so in a crystal that hydrogen reduces easily the true formation energy is higher. With the Fermi level less than 2.47 eV above the valence-band top its energy is below zero, so it would form until it had pushed the Fermi level back."]}, "run_times": {"this_property": ["Our DFT code, r²SCAN single point (13 atoms, 48 k-points): 6 s on 4 vCPUs (AMD EPYC).", "Our DFT code, HSE06 single point with band energies (13 atoms, 30 k-points, bands at 6 k-points): 82 s on 16 vCPUs (AMD EPYC).", "Our DFT code, r²SCAN single point with band energies (13 atoms, 100 k-points, bands at 4 k-points): 10 s on 4 vCPUs (AMD EPYC).", "Our DFT code, r²SCAN DFPT Γ-point phonons, permittivity and Born charges with their ground state (13 atoms, 48 k-points, further k-points of its own for the field's response): 20 s on 16 vCPUs (AMD EPYC).", "pydefect, finite-size charge corrections, 18 runs: 2 to 4 s each on 4 vCPUs (AMD EPYC), summing to 43 s.", "Its runs, timed or not, include those on the perfect crystal, and any on an element, but not those behind its hull of competing phases."]}}